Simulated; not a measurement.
{"property": "migration barrier of a dopant or an impurity", "host": "GaP", "host_structure": "zinc-blende", "guest": "Co", "defect": "interstitial Co", "charge": 0, "unpaired_electrons": 1, "choice_of_charge": "A rough first look in r²SCAN tried the charges +3, +2, +1 and 0. This one was taken as the lowest of those over part of the gap. It needn't be the stable one at a given Fermi level.", "definition": "The highest point of the lowest path that was found on which the guest can travel without end in at least one direction, counted from the defect's lowest form (a form is a relaxed local minimum), at a fixed charge and spin. As for diffusion in equilibrium, the path needn't pass through that form, though a guest that starts there has to get out of it first. The guest may take a host atom's site while that atom stays beside it (within 3.3 Å for the lowest form, unless the path has a lower one, and about 4.7 Å on the way, or 0.3 Å more in the larger cell). It leaves out the energy to form the defect, and any trapping at others.", "method": "Plane-wave PAW DFT in our DFT code, on the host's r²SCAN lattice, with the supercell fixed and all atoms free. Forms were relaxed from many starts and joined by climbing-image elastic bands, in r²SCAN at 420 eV, in 64 sites with 2×2×2 k-points. The search then went on from its low forms and hops in 216 sites with one mean-value k-point. In all it took 84 relaxations and 48 bands in r²SCAN. r²SCAN's barrier is from single points on the deciding structures, at 520 eV with 2×2×2 k-points. HSE06's adds to each of those the change from r²SCAN to HSE06 in the 64-site cell, where both relaxed the forms and the bands. HSE06 had no search of its own. The number of unpaired electrons was held, and a path on which it changes could be lower. There is no zero-point, thermal, spin–orbit or added dispersion term.", "known_errors": "Against measured barriers of interstitials, r²SCAN missed 13 in covalent semiconductors, mostly silicon, by 0.11 eV on average (at worst 0.75 too low); 5 of H, Li and He in TiO₂, SnO₂ and In₂O₃ by 0.42 eV on average (at worst 1.15 too low); and 10 loosely measured ones, most in nitrides, by 0.43 eV on average (at worst 1.15 too low). HSE06 did about as well. None was of a halogen or in HfO₂, ZrO₂ or Al₂O₃, and a measured barrier can include trapping or be along a harder direction. The search can miss a lower form or path. A second one, with other random starts and twice the effort, moved 3 of 97 barriers by over 0.1 eV. VASP, on the same structures, came within 0.02 eV of 18 r²SCAN barriers of closed-shell defects in hosts with a gap, on average, and 0.11 at worst.", "doubts": ["Some of these results are doubtful; see the notes after them."], "migration_barrier_eV": {"r2SCAN": 0.33, "HSE06": 0.36}, "r2SCAN_barrier_is_for_travel": "in all three dimensions", "directions": {"about": "These are r²SCAN's as relaxed, and those by extent count from form A. Directions and planes are in the conventional cell, and stand for their equivalents, which together may span more dimensions than one path does. All but the lowest had a lighter search, and so are upper bounds.", "r2SCAN_barriers_by_extent_of_travel_eV": {"in all three dimensions": 0.34}}, "path": {"about": "Structures and energies here are r²SCAN's as relaxed, before the final single points, and energies count from form A. A letter stands for all of a form's copies by symmetry, and a hop may be taken either way. Up to five of the lowest forms are listed, with those on the path. Other atoms than those named may lie well off their sites.", "forms": {"A": {"r2SCAN_energy_eV": 0.0, "is": "Co between the sites. Nearest to the guest are 3 P at 2.29 Å and 3 Ga at 2.39 to 2.40 Å."}, "B": {"r2SCAN_energy_eV": 0.05, "is": "Co between the sites. Nearest to the guest are 3 P at 2.26 to 2.30 Å and 3 Ga at 2.45 to 2.47 Å."}, "C": {"r2SCAN_energy_eV": 0.06, "is": "Co between the sites. Nearest to the guest are 2 P at 2.28 Å, 1 Ga at 2.48 Å, 2 P at 2.49 to 2.50 Å and 4 Ga at 2.75 to 2.78 Å."}, "D": {"r2SCAN_energy_eV": 0.31, "is": "Co between the sites. Nearest to the guest are 3 Ga at 2.30 to 2.43 Å, 2 P at 2.34 to 2.36 Å and 1 P at 2.60 Å."}}, "hops": [{"hop": 1, "between": ["A", "B"], "largest_moves": "Co by 1.4 Å", "r2SCAN_energies_along_it_eV": [0.0, 0.05, 0.07, 0.07, 0.05]}, {"hop": 2, "between": ["A", "A"], "largest_moves": "Co by 2.1 Å", "r2SCAN_energies_along_it_eV": [0.0, 0.3, 0.34, 0.33, 0.2, 0.0], "is_the_highest": true, "its_moments_or_occupations_change_on_the_way": true}], "a_sequence_of_hops_that_repeats": [1, 1, 2], "at_the_highest_saddle": "Nearest to the guest are 1 P at 2.31 Å, 2 Ga at 2.34 to 2.35 Å, 2 Ga at 2.60 Å and 4 P at 2.71 to 2.73 Å."}, "r2SCAN_as_relaxed_by_sites_in_the_supercell_eV": {"64": 0.33, "216": 0.34, "64, for the larger cell's form and saddle": 0.32}, "structures": {"about": "The cells are the host's r²SCAN ones. The atoms are those within 4.5 Å of the guest, in Å from it, as r²SCAN relaxed them. The saddle needn't lie beside the lowest form.", "space_group": "F-43m (216)", "conventional_cell_ang": [[5.451, 0.0, 0.0], [0.0, 5.451, 0.0], [0.0, 0.0, 5.451]], "supercell_ang": [[0.0, -16.353, 0.0], [-16.353, 0.0, 0.0], [0.0, 0.0, -16.353]], "lowest_form": ["Co 0.00 0.00 0.00", "P -2.01 0.77 -0.76", "P 0.77 -2.02 -0.76", "P 0.77 0.77 2.02", "Ga -0.64 -0.64 -2.22", "Ga -0.64 2.22 0.64", "Ga 2.23 -0.64 0.64", "P -1.95 -1.95 1.96", "Ga -3.35 -0.60 0.60", "Ga -0.60 -3.36 0.60", "Ga -0.59 -0.60 3.36", "Ga 2.12 2.11 -2.11", "P 0.76 0.76 -3.51", "P 0.76 3.51 -0.76", "P 3.51 0.76 -0.76", "Ga -3.32 2.14 -2.14", "Ga 2.15 -3.32 -2.14", "P -1.99 -2.00 -3.50", "Ga 2.15 2.14 3.32"], "highest_saddle": ["Co 0.00 0.00 0.00", "P 0.01 -2.31 0.01", "Ga -1.47 -1.07 -1.47", "Ga 1.48 -1.06 1.48", "Ga 1.33 1.82 -1.31", "Ga -1.31 1.82 1.33", "P -2.68 0.40 -0.02", "P -0.02 0.40 -2.68", "P 0.03 0.40 2.70", "P 2.70 0.40 0.03", "P 0.01 3.25 0.01", "Ga -1.34 -3.67 1.36", "Ga 1.36 -3.67 -1.34", "Ga -4.06 -0.95 1.36", "Ga 1.36 -0.95 -4.06", "Ga -1.35 -0.95 4.07", "Ga 4.07 -0.95 -1.35", "P -2.71 -2.32 2.73", "P 2.73 -2.32 -2.71"]}, "notes_on_the_results": {"doubts": ["The search reached its limit of time before it had tried every likely hop, so a lower path is likelier than usual."]}, "warnings_in_any_run_including_those_set_aside": {"cutoff_below_recommended": "The cutoff of 420 eV is below the recommended 500 eV.", "changed_orbitals": "An atom's p, d or f electrons moved to other orbitals or atoms between two SCF runs.", "changed_spin": "The magnetic moment of an atom or the cell changed by 0.4 Bohr magnetons between two SCF runs.", "neb_electronic_states": "The barrier may be based on energies from two different electronic states.", "barrier_in_doubt": "The path is highest at an end point, so it has no barrier, to the accuracy of force_tolerance.", "neb_end_point": "The first end point is at least 0.040 eV higher than another geometry on the same side of the energy maximum, so the barrier from this end point is underestimated.", "band_order_not_read": "Two electronic states cross at the path's highest point."}, "run_times": ["a first look at one charge, with several r²SCAN relaxations side by side, in our DFT code (65 atoms): 1,377 s on 16 vCPUs (AMD EPYC).", "a stretch of the search, which is many r²SCAN relaxations and elastic bands, in our DFT code, 10 runs (65 atoms): 5,823 to 8,352 s each on 16 vCPUs (AMD EPYC, Intel Xeon).", "r²SCAN single point, in our DFT code, 2 runs (65 atoms): 43 to 113 s each on 16 vCPUs (AMD EPYC).", "a stretch of the search, which is many r²SCAN relaxations and elastic bands, in our DFT code, 2 runs (217 atoms): 2,540 to 13,343 s each on 32 vCPUs (AMD EPYC).", "r²SCAN single point, at the higher cutoff and on the finer mesh, in our DFT code, 4 runs (217 atoms): 545 to 1,002 s each on 16 vCPUs (AMD EPYC).", "r²SCAN single point, at the higher cutoff and on the finer mesh, in our DFT code, 3 runs (217 atoms): 476 to 745 s each on 32 vCPUs (AMD EPYC).", "relaxations in r²SCAN and then in HSE06, in our DFT code, 3 runs (65 atoms): 669 to 1,371 s each on 16 vCPUs (AMD EPYC).", "elastic bands in r²SCAN and then in HSE06, with their ends' relaxations, in our DFT code (65 atoms): 2,766 s on 16 vCPUs (AMD EPYC).", "elastic bands in r²SCAN and then in HSE06, with their ends' relaxations, in our DFT code, 2 runs (65 atoms): 1,222 to 4,925 s each on 32 vCPUs (AMD EPYC, Intel Xeon).", "HSE06 single point, in our DFT code (65 atoms): 485 s on 16 vCPUs (AMD EPYC)."]}